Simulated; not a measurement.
{"formula": "Sr2(PO4)Cl", "space_group": "Pbcm", "property": "spin–orbit splittings at the band edges", "method": {"name": "r²SCAN with spin–orbit coupling", "program": "dft", "known_error": "In our tests on 11 semiconductors with no atom heavier than tellurium, r²SCAN's split-off energies were typically 5% under the measured ones (in Carrier and Wei, arXiv:cond-mat/0403409), while its gaps are usually too narrow, and its spin splittings have had only one test against measurement (Sakano et al., arXiv:1205.3005)."}, "notes": ["The bands, and so the gap, were made self-consistent with spin–orbit coupling, with no atom moved.", "The crystal has an inversion, which with time reversal keeps every level twofold, so no band's spins are split.", "Coordinates of k are in the reciprocal axes of the conventional cell.", "The remaining notes are on the crystal's structure and ground state.", "The gap in r²SCAN is typically 20 to 30% too narrow, by our tests."], "values": {"r²SCAN_gap_without_the_coupling_eV": 5.76, "r²SCAN_gap_with_the_coupling_eV": 5.76, "valence_top_at": "zone-boundary point k = (0.5, 0, 0)", "conduction_bottom_at": "Γ", "valence_spin_splitting_meV": 0, "valence_spin_splitting_coefficient_α_eV_Å": 0, "conduction_spin_splitting_meV": 0, "conduction_spin_splitting_coefficient_α_eV_Å": 0}, "structure": {"cell": {"a": 6.427, "b": 7.356, "c": 11.299}, "sites": [["Sr", "4c", 0.1344, 0.25, 0], ["Sr", "4d", 0.373, 0.5341, 0.25], ["P", "4c", 0.6365, 0.25, 0], ["O", "8e", 0.2232, 0.5843, 0.0247], ["O", "8e", 0.4943, 0.2226, 0.6097], ["Cl", "4d", 0.0117, 0.292, 0.25]], "relaxed_in": "r²SCAN", "starting_structure": "a guess, made by putting other elements into another crystal's structure, and relaxing or resizing it with learned potentials"}, "ground_state": {"method": "r²SCAN", "program": "dft", "energy_above_hull_meV_per_atom": 0, "magnetic_order": "none"}, "notes_on_the_results": {"notes": ["Without the coupling, neither edge is a threefold level that lies clear of the other bands, so no split-off energy is given."]}, "run_times": {"this_property": ["r²SCAN+SOC single point with band energies (32 atoms, 18 k-points, with a search for the band edges over many further k-points): 56 s on 16 vCPUs (Intel Xeon)."]}}